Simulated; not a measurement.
{"formula": "CdBeTe2", "space_group": "Pmc2_1", "property": "large polarons", "method": {"name": "r²SCAN+rVV10, by Fröhlich's model and Feynman's solution of it, from the band masses, the Born charges and the vibrations at Γ, with the response to a field in r²SCAN", "program": "dft", "known_error": "In our tests on six simple semiconductors and halides, the electrons' coupling lay within 20% of the value that follows from measurements in five (listed by Devreese, arXiv:cond-mat/0004497) and was half of it in CuCl (whose measured phonon we took from memory), and holes, edges of d or f bands and compounds of Pb, Bi or Po weren't tested."}, "notes": ["Spin–orbit coupling is left out. Where an edge is made of the levels of Te, other than s levels, it can change that carrier's mass severalfold, and the other values change with the mass.", "Masses are in electron masses, at the polar phonons' energy from each band edge, and α is the Fröhlich coupling. The model leaves out short-range forces, which can trap a carrier whatever its α.", "Here k is in the reciprocal vectors of the cell that is given.", "The remaining notes are on the crystal's structure and ground state.", "The gap in r²SCAN+rVV10 is typically 20 to 30% too narrow, by our tests.", "With spin–orbit coupling a gap in r²SCAN+rVV10 is usually too narrow, so it needn't be nearer the real one than the gap without."], "structure": {"cell": {"a": 4.213, "b": 7.512, "c": 7.067}, "sites": [["Cd", "2a", 0, 0.1721, 0], ["Be", "2b", 0.5, 0.343, 0.4931], ["Te", "2a", 0, 0.1895, 0.3964], ["Te", "2b", 0.5, 0.3661, 0.8405]], "relaxed_in": "r²SCAN+rVV10", "starting_structure": "a calculated one from the Alexandria database"}, "values": {"electron_frohlich_coupling": 0.52, "electron_polaron_binding_meV": 14, "electron_polaron_mass_m_e": 0.37, "hole_frohlich_coupling": 0.582, "hole_polaron_binding_meV": 16, "hole_polaron_mass_m_e": 0.44, "mean_longitudinal_polar_phonon_meV": 27}, "ground_state": {"method": "r²SCAN+rVV10", "program": "dft", "energy_above_hull_meV_per_atom": 40, "magnetic_order": "none"}, "notes_on_the_results": {"notes": ["ε∞ is 7.23 and ε₀ is 9.62, and 1/ε∞ − 1/ε₀, as a mean over directions, is 0.0344. The longitudinal polar modes that screen most lie between 11 and 58 meV. One mean stands for them only roughly.", "Electrons, at the zone-boundary point k = (0.5, 0.5, 0): the conductivity mass is 0.33, and α uses ⟨√m⟩² = 0.40. Summed over the polar modes, α is 0.52, and with a mean phonon of 27 meV the length √(ħ/2mω) is 18.8 Å. The polaron is bound by 14.1 meV, and its mass is 0.37. With the band's anisotropy, the coupling is taken to add to the polaron's mass as α = 0.63 would in a round band. By direction and band, the masses run from about 0.16 to 1.2 or more, so one mass stands for them only roughly. Another valley at a point near k = (0.5, 0.5, 0.37), 0.05 eV further from the gap, is left out.", "Holes, at Γ: the conductivity mass is 0.38, and α uses ⟨√m⟩² = 0.52. Summed over the polar modes, α is 0.58, and with a mean phonon of 27 meV the length √(ħ/2mω) is 16.5 Å. The polaron is bound by 15.7 meV, and its mass is 0.44. With the band's anisotropy, the coupling is taken to add to the polaron's mass as α = 0.87 would in a round band. By direction and band, the masses run from about 0.14 to 1.4 or more, so one mass stands for them only roughly.", "The remaining notes are on the crystal's structure and ground state.", "Another structure of this formula, one built by analogy in space group I-42d, lies 22 meV per atom below the crystal."]}, "run_times": {"this_property": ["r²SCAN+rVV10 finite-difference Γ-point phonons with their ground state (8 atoms, 72 k-points): 69 s on 16 vCPUs (Intel Xeon).", "r²SCAN DFPT permittivity and Born charges with their ground state (8 atoms, 72 k-points, further k-points of its own for the field's response): 33 s on 16 vCPUs (AMD EPYC).", "r²SCAN+rVV10 single point with band energies, 3 runs (8 atoms, 54 k-points): from 7 s (bands at 10 k-points) to 15 s (bands at 56 k-points) on 4 vCPUs (AMD EPYC), summing to 37 s.", "Together these used 30 vCPU-minutes."]}}